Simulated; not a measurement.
{"reaction": "Si(NMe2) → Si + NMe2", "what": "Loss of NMe2 from (dimethylamido)silicon as a radical, in the gas", "ligands": {"NMe2": "dimethylamido"}, "about": "Each species is calculated as one uncharged molecule in vacuum, in its lowest form found, whatever its form in a real solid, liquid or vapour. Molecules are chosen to fill series, and some have never been made.", "series": ["Loss of NMe2 from M(NMe2) as a radical, in the gas", "Loss of X from SiX as a radical, in the gas", "Loss of NMe2 from Si(NMe2)ₙ as a radical, in the gas"], "method": {"program": "The DFT code, in Gaussian basis sets, with all electrons and scalar relativity (X2C).", "structures": "Shapes, conformers and spins were searched with the learned potential OrbMol-v2. The lowest few of each spin were then relaxed in PBE0-D3(BJ), which also gave the harmonic vibrations. That used x2c-TZVPPall on C and H, and the energies' basis on other atoms.", "energies": "Single points on those structures, each with a search for lower electronic states, in x2c-TZVPPall (quadruple zeta from K on) with added diffuse functions, and with no counterpoise correction. Open shells are unrestricted, and so is a singlet where that lowers it. Each species has the spin that is lowest in ωB97M-V, which is the main method. ωB97M(2) is a double hybrid.", "CCSD(T)": "On restricted Hartree–Fock orbitals, in x2c-TZVPPall, plus MP2's change on going to x2c-QZVPPall with added diffuse functions. Hf to Hg instead have cc-pwCVTZ-PP and cc-pwCVQZ-PP, with core potentials. The valence is correlated, with any shells just under it, and the rest is frozen. It isn't extrapolated to a complete basis.", "thermal_terms": "An ideal gas at 1 bar, of rigid rotors with PBE0-D3(BJ)'s unscaled harmonic vibrations. The entropy of modes under about 100 cm⁻¹ is damped by Grimme's formula. Only one conformer counts, so entropies and free energies of floppy molecules are rough. All the methods share these terms, and the spin–orbit shift.", "charges_and_bond_orders": "Intrinsic charges and spin populations come from the DFT code's own form of intrinsic atomic orbitals, and bond orders are Wiberg–Mayer indices in similar orbitals.", "spin_orbit_coupling": "Only degenerate radicals' first-order lowering is counted, from their PBE0 orbitals, or for a free atom from the DFT code's built-in PBE atom."}, "check_against_measurements": "This reaction counts as unchecked, as the check had too few cases like it. On 36 measured main-group bond enthalpies (nearly all to H, halogens or alkyls, and none of them to Ga or In), ωB97M-V is off by a mean of 10 kJ/mol (3.1%), and passes the marks that were set beforehand.", "check_of_the_search": "Of 139 random reactions that were searched again, with 2.5 times the effort and other random starts, 0 of 263 species and 2 of 32 saddles came out over 4 kJ/mol lower. The largest fall in a barrier was 41 kJ/mol (13%). The reaction enthalpies moved by a mean of 0.1 kJ/mol (0.04%). That leaves out 1 whose repeat hadn't ended.", "products_less_reactants": {"enthalpy_at_298_K_kJ_per_mol": {"ωB97M-V": 385.6, "PBE0-D3(BJ)": 378.8, "r²SCAN-D4": 372.3, "ωB97M(2)": 386.0, "CCSD(T)": 381.7}, "agreement": "The 5 values agree on its sign. They span 14 kJ/mol, or 4% of ωB97M-V's.", "its_parts_kJ_per_mol": {"ωB97M-V electronic energy": 395.3, "spin–orbit shift": -1.8, "PBE0-D3(BJ) zero-point energy": -13.9, "heating to 298 K": 6.1}, "PBE0-D3(BJ)_entropy_at_298_K_J_per_mol_K": 145, "ωB97M-V_Gibbs_energy_at_1_bar_kJ_per_mol": {"298 K": 343, "500 K": 314, "700 K": 285}, "D3(BJ)_dispersion's_part_of_PBE0's_value_kJ_per_mol": 8.3}, "the_broken_bond_in_PBE0-D3(BJ)": {"ligand": "NMe2", "distances_Å": {"Si–N": 1.71}, "bond_order": 1.25, "relaxed_force_constant_N_per_m": 439, "ligand's_intrinsic_charge_e": -0.2, "ligand's_Bader_charge_e": -0.75, "electronic_energy_to_part_the_unrelaxed_fragments_kJ_per_mol": 389, "their_relaxation_afterwards_kJ_per_mol": {"the rest": 0, "the ligand": -2}}, "ceilings_on_the_rate": {"method": "A rough ceiling, as no path was searched: the equilibrium constant, times the rate at which the two products would rejoin if every collision of hard spheres 5 Å across did so, and at most kT/h. A barrier to rejoining, a change of spin or the need to line up makes the real rate lower, perhaps by powers of ten. It's the forward rate alone, in the high-pressure limit, so a small molecule at a reactor's pressure can be far slower, and a surface far faster. The rates aren't checked against measurements, and an error of 10 kJ/mol changes one 8-fold at 300 °C. The methods share their entropies, whose error can be tenfold too, and isn't in the spread.", "200 °C": {"log10_of_the_rate_per_s": {"ωB97M-V": -25.1, "PBE0-D3(BJ)": -24.3, "r²SCAN-D4": -23.6, "ωB97M(2)": -25.1, "CCSD(T)": -24.7}, "spread_across_methods_in_powers_of_ten": 1.5, "in_ωB97M-V": {"set_by": "the products' parting", "ΔH_kJ_per_mol": 387, "log10_of_the_prefactor_of_exp(−ΔH/RT)_per_s": 17.6}}, "300 °C": {"log10_of_the_rate_per_s": {"ωB97M-V": -17.7, "PBE0-D3(BJ)": -17.1, "r²SCAN-D4": -16.5, "ωB97M(2)": -17.8, "CCSD(T)": -17.4}, "spread_across_methods_in_powers_of_ten": 1.2, "in_ωB97M-V": {"set_by": "the products' parting", "ΔH_kJ_per_mol": 387, "log10_of_the_prefactor_of_exp(−ΔH/RT)_per_s": 17.5}}, "400 °C": {"log10_of_the_rate_per_s": {"ωB97M-V": -12.5, "PBE0-D3(BJ)": -12.0, "r²SCAN-D4": -11.5, "ωB97M(2)": -12.6, "CCSD(T)": -12.2}, "spread_across_methods_in_powers_of_ten": 1.1, "in_ωB97M-V": {"set_by": "the products' parting", "ΔH_kJ_per_mol": 387, "log10_of_the_prefactor_of_exp(−ΔH/RT)_per_s": 17.5}}}, "species": [{"species": "Si(NMe2)", "name": "(dimethylamido)silicon", "formula": "C2H6NSi", "spin": "doublet", "⟨S²⟩_in_ωB97M-V": 0.753, "spins_tried": ["doublet", "quartet"], "starts_relaxed": {"by the learned potential": 34, "by DFT, until clearly higher": 2}, "in_PBE0-D3(BJ)": {"bonds_to_the_centre": [{"ligand": "NMe2", "count": 1, "distances_Å": {"Si–N": 1.71}, "bond_order": 1.25, "relaxed_force_constant_N_per_m": 439, "ligand's_intrinsic_charge_e": -0.2}], "centre's_charge_e": {"intrinsic": 0.2, "Bader": 0.74}, "centre's_intrinsic_spin_population": 1.0, "dipole_moment_D": 2.33, "highest_filled_level_eV": -4.52, "orbital_gap_eV": 2.93, "zero_point_energy_kJ_per_mol": 216.7, "entropy_at_298_K_J_per_mol_K": 303, "strongest_harmonic_infrared_bands_[cm⁻¹,km/mol]": [[1020, 92], [1203, 30], [1485, 30], [3010, 132], [3061, 53]], "atoms_Å": "Si 0.000 0.000 0.000; C -0.305 -1.544 2.304; N 0.259 -1.378 0.978; C 1.065 -2.514 0.575; H -0.903 -0.673 2.567; H -0.944 -2.434 2.346; H 0.487 -1.665 3.051; H 1.900 -2.664 1.270; H 1.468 -2.350 -0.424; H 0.468 -3.432 0.567"}}, {"species": "Si", "name": "silicon atom", "formula": "Si", "spin": "triplet", "⟨S²⟩_in_ωB97M-V": 2.002, "spins_tried": ["singlet", "triplet"], "electronic_energies_of_other_low_spins_over_this_one_kJ_per_mol": {"broken-symmetry singlet (a mixture of spins, with ⟨S²⟩ = 1.00 in ωB97M-V)": {"ωB97M-V": 36.5, "PBE0-D3(BJ)": 24.8, "r²SCAN-D4": 25.7, "ωB97M(2)": 41.6}}, "in_PBE0-D3(BJ)": {"centre's_intrinsic_spin_population": 2.0, "dipole_moment_D": 0.0, "highest_filled_level_eV": -5.61, "orbital_gap_eV": 2.22, "zero_point_energy_kJ_per_mol": 0.0, "entropy_at_298_K_J_per_mol_K": 168, "atoms_Å": "Si 0.000 0.000 0.000"}}, {"species": "NMe2", "name": "dimethylaminyl radical", "formula": "C2H6N", "smiles": "C[N]C", "spin": "doublet", "⟨S²⟩_in_ωB97M-V": 0.754}], "run_times": ["search over shapes, conformers and spins, with the learned potential OrbMol-v2, 2 runs (9 to 10 atoms): 11 to 28 s each on 4 vCPUs (AMD EPYC).", "PBE0-D3(BJ) relaxations and vibrations, in the DFT code, 3 runs (1 to 10 atoms): 16 to 97 s each on 4 vCPUs (AMD EPYC).", "single points in four functionals, with PBE0's charges and bond orders, in the DFT code, 4 runs (1 to 10 atoms): 7 to 70 s each on 4 vCPUs (AMD EPYC).", "CCSD(T) in a triple-zeta basis, and MP2 in a quadruple-zeta one, in the DFT code, 2 runs (9 to 10 atoms): 28 to 82 s each on 8 vCPUs (AMD EPYC).", "CCSD(T) in a triple-zeta basis, and MP2 in a quadruple-zeta one, in the DFT code (1 atoms): 6 s on 4 vCPUs (AMD EPYC).", "PBE0-D3(BJ) single points of the two unrelaxed fragments, in the DFT code (1 atoms): 7 s on 4 vCPUs (AMD EPYC)."]}